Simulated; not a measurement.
{"material": "amorphous Ti₈₅Zr₁₅ oxide", "nominal_atomic_percent": {"O": 66.67, "Ti": 28.33, "Zr": 5.0}, "how_its_cells_were_made": "The learned potential PET-MAD-S 1.6 cooled 6 melts of about 99 atoms (starting temperature 2900 to 3200 K) at 64 to 69 K/ps, with its pressure corrected to DFT's, to 45% of their starting temperature, and then to 300 K in a few ps. VASP, in r²SCAN+rVV10 without spin, then relaxed each glass's atoms and volume at 0 K. Springs kept the hot anions from pairing. So fast a quench leaves more disorder than a real glass has, and the composition may really crystallise or unmix.", "cell": "Number 6 of 6. One cell's values scatter about the glass's.", "atoms_in_the_cell": {"O": 66, "Ti": 28, "Zr": 5}, "structure": {"method": "A learned potential's quench, last relaxed in r²SCAN+rVV10 by our DFT code.", "cubic_cell_side_angstrom": 10.3, "positions_angstrom": {"O": [[3.14, 10.12, 9.13], [5.06, 3.14, 5.23], [2.14, 5.68, 9.67], [8.85, 7.1, 4.99], [3.23, 3.66, 0.45], [3.89, 0.81, 1.06], [8.61, 8.14, 7.31], [3.82, 6.88, 4.98], [1.32, 8.91, 7.5], [5.54, 5.55, 1.06], [7.57, 4.01, 1.3], [5.06, 8.91, 8.43], [5.93, 5.77, 4.07], [10.11, 4.86, 4.04], [2.69, 3.9, 7.75], [6.0, 0.76, 2.84], [2.31, 5.98, 1.84], [1.73, 8.42, 10.07], [8.21, 0.07, 1.31], [3.63, 1.59, 3.56], [8.99, 2.53, 5.81], [9.64, 9.61, 9.47], [4.17, 2.15, 8.87], [7.78, 4.88, 6.32], [2.82, 9.07, 2.16], [9.3, 2.27, 0.65], [4.63, 9.59, 4.3], [1.55, 1.61, 0.26], [0.99, 0.27, 2.16], [6.83, 1.27, 5.24], [5.21, 7.86, 2.48], [10.02, 5.06, 1.06], [1.47, 1.56, 7.99], [4.17, 4.32, 3.04], [0.52, 3.71, 9.12], [2.76, 6.68, 7.52], [6.75, 1.83, 10.2], [9.67, 9.57, 3.85], [2.42, 4.7, 4.92], [7.72, 4.43, 9.16], [5.16, 4.62, 9.01], [7.68, 7.57, 1.2], [7.14, 3.38, 3.7], [4.14, 7.22, 10.05], [1.45, 7.12, 3.99], [7.38, 8.66, 3.68], [9.39, 10.26, 6.21], [9.0, 1.94, 8.41], [10.25, 6.58, 8.99], [7.11, 10.13, 8.69], [3.5, 8.82, 6.67], [6.15, 6.94, 6.61], [9.35, 1.87, 3.14], [6.36, 2.96, 7.4], [6.71, 6.9, 9.0], [10.27, 8.03, 1.95], [0.62, 6.61, 6.46], [6.72, 9.13, 5.99], [1.08, 1.65, 5.54], [0.16, 4.34, 6.83], [4.1, 1.23, 6.43], [5.47, 2.97, 1.62], [4.8, 4.97, 6.68], [5.61, 9.37, 0.66], [1.66, 3.24, 2.56], [1.79, 9.38, 4.95]], "Ti": [[2.23, 7.59, 5.83], [9.24, 4.0, 10.18], [1.49, 5.05, 3.46], [9.82, 1.11, 4.86], [5.08, 1.11, 4.74], [2.23, 10.12, 0.61], [4.56, 3.13, 7.2], [0.47, 1.97, 1.87], [8.44, 0.68, 9.62], [6.43, 5.45, 7.73], [1.2, 8.83, 3.3], [6.27, 3.73, 10.16], [4.68, 9.73, 2.35], [6.1, 4.56, 2.66], [5.93, 7.48, 0.75], [3.64, 2.67, 2.16], [6.71, 8.35, 7.78], [1.37, 5.41, 7.89], [8.48, 8.86, 5.37], [7.16, 3.03, 5.65], [2.39, 2.81, 9.26], [3.56, 5.55, 0.51], [8.54, 8.83, 2.25], [3.25, 8.24, 8.59], [10.11, 8.32, 8.28], [9.45, 5.54, 5.62], [0.01, 2.56, 7.34], [4.27, 5.03, 4.89]], "Zr": [[5.66, 7.84, 4.68], [5.18, 0.4, 9.47], [2.32, 0.27, 6.63], [0.76, 6.73, 0.59], [7.47, 1.95, 2.08]]}}, "density": {"method": "The volume that VASP's r²SCAN+rVV10 gave after the learned potential's quench.", "known_error": "It was 4% from the measured density (root mean square) in 45 oxide glasses and dense films.", "g_per_cm3": 4.33}, "thermal_conductivity": {"method": "Calculated by the harmonic theory of Allen and Feldman, in r²SCAN+rVV10 without spin, by our plane-wave PAW DFT code. That relaxed the cell's atoms again at its volume, to 0.003 eV/Å, and found its force constants by perturbation theory, at 500 eV and Γ. They were interpolated to 4×4×4 wavevectors, with the long-ranged forces of the Born charges. A mode's diffusivity sums its couplings to the others by the heat flux, and we gave that sum's delta function a Gaussian's standard deviation of 1.3 meV, which is four spacings of the lower half of the modes. The modes have Bose–Einstein statistics, and the structure is frozen at every temperature. Anharmonicity, the long free paths of sound waves, any electrons' heat and a film's interfaces are left out.", "known_error": "It usually reads low, and it failed its check on films. For about 55 bulk oxide glasses at room temperature, it gave a median 0.8 of the measured value, and 0.65 to 1.1 for eight in ten. About a quarter of those were measured as diffusivities, which we multiplied by our own heat capacities. For 19 oxide and nitride films the median was 0.8 too, but that range was 0.5 to 1.6, and it predicted the changes between one laboratory's films no better than assuming none. In–Zn and In–Ga–Zn oxides read 0.45 to 0.75, and no oxide of Hf or Zr could be checked. Other temperatures are nearly unchecked, and the cold values can be much lower still, as Si₃N₄'s was at 100 K.", "at_300_k_w_per_m_k": 1.22, "along_x_y_and_z_at_300_k_w_per_m_k": [1.18, 1.2, 1.28], "by_temperature_w_per_m_k": {"100 K": 0.518, "150 K": 0.783, "200 K": 0.979, "250 K": 1.12, "300 K": 1.22, "400 K": 1.34, "500 K": 1.41, "600 K": 1.45}}, "dielectric_response": {"method": "Perturbation theory in r²SCAN+rVV10 by our DFT code, on a shifted 2×2×2 mesh, with the ions' part from the harmonic modes at Γ. One soft mode can dominate that part in a cell.", "known_error": "These weren't themselves checked against measurements. In 356 oxide cells both constants were a median 2% above those of a method in VASP, whose static constant erred by about 25% against measured oxides. That one was 1.6 to 1.8 times too high for five of nine films with much La or Zr, and only 0.4 to 0.6 of the four highest measured constants, those of Nb₂O₅, SrTa₂O₆, LaLuO₃ and a bismuth borate.", "electronic_dielectric_constant": 5.75, "static_dielectric_constant": 31.3, "mean_born_charges_e": {"O": -2.65, "Ti": 5.25, "Zr": 5.61}}, "run_times": ["r²SCAN+rVV10 relaxation, perturbation theory with a field and Allen–Feldman sums in our DFT code (99 atoms): 512 s on 16 vCPUs (AMD EPYC)."]}